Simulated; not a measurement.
{"series": "Core levels after adsorption of H2S on Ru(0001)", "what_changes": "how the surface is ended", "about": "These values are gathered from the members' own records, and the series may have further members that aren't given here. A pair of members is compared in the methods that have both. The methods disagree on it if two put it in opposite orders, each by more than any stated margin, and it's otherwise too close to tell if one is within that margin. Signs are counted likewise. A percentage is null where the mean size is within the margin. Agreement between methods doesn't show that they're right.", "quantities": [{"quantity": "S 2p3/2 binding energy from the Fermi level, in eV", "methods_and_checks": ["Plane-wave PAW DFT in VASP 6.6.1, as the difference of total energies with and without a core hole, corrected on a surface for the hole's periodic images. Each functional takes the same structure, which r²SCAN+rVV10 in our DFT code relaxed, mostly from a learned potential's proposal. Each element's binding energies are tied to one measured line, so the functionals' agreement on their size shows little, and it's their changes between members that test them. The runs have a frozen core, and on our test molecules r²SCAN's 2p shifts of Al, Si, P and S were on average 6 to 7% larger than all-electron PySCF's, by up to 0.6 eV, and some metals' were off by as large a share or more. A small shift whose initial- and final-state parts nearly cancel can be off by a larger one. A member with unlike atoms of an element gives the sort that its note names. Unless the quantity names an element, that atom can be of another element from one member to the next, as the one that binds comes first. Outside metals each face has its own zero, its vacuum level, so a change of binding energy between faces includes that of their potentials, and spectra wouldn't show it as it stands. Members can differ in their site and coverage, and their own records have the known errors."], "members": [{"member": "bare Ru(0001)", "note": "2p3/2 of S in H2S, bonded to 2 H, and to 2 Ru of the surface", "r²SCAN": 164.23, "RPBE": 164.17, "PBEsol": 164.15}, {"member": "Ru(0001), with a quarter layer of O in hcp hollows (2×2)", "note": "2p3/2 of S in H2S, bonded to 2 H, and to Ru of the surface", "r²SCAN": 163.76, "RPBE": 163.76, "PBEsol": 163.69}], "agreement": {"margin": 0.1, "all methods": {"on_each_member's_sign": {"agree": 2, "disagree": 0}, "on_each_pair's_order": {"agree": 1, "disagree": 0}}, "RPBE against r²SCAN": {"on_each_member's_sign": {"agree": 2, "disagree": 0}, "on_each_pair's_order": {"agree": 1, "disagree": 0}, "mean_difference": -0.03, "mean_absolute_difference_as_percent_of_the_mean_size": 0.0, "mean_absolute_difference_in_changes_between_members_as_percent_of_their_mean_size": 12.8}, "PBEsol against r²SCAN": {"on_each_member's_sign": {"agree": 2, "disagree": 0}, "on_each_pair's_order": {"agree": 1, "disagree": 0}, "mean_difference": -0.075, "mean_absolute_difference_as_percent_of_the_mean_size": 0.0, "mean_absolute_difference_in_changes_between_members_as_percent_of_their_mean_size": 2.1}}}, {"quantity": "shift from free H2S's S bonded to 2 H, in eV", "methods_and_checks": ["Plane-wave PAW DFT in VASP 6.6.1, as the difference of total energies with and without a core hole, corrected on a surface for the hole's periodic images. Each functional takes the same structure, which r²SCAN+rVV10 in our DFT code relaxed, mostly from a learned potential's proposal. Each element's binding energies are tied to one measured line, so the functionals' agreement on their size shows little, and it's their changes between members that test them. The runs have a frozen core, and on our test molecules r²SCAN's 2p shifts of Al, Si, P and S were on average 6 to 7% larger than all-electron PySCF's, by up to 0.6 eV, and some metals' were off by as large a share or more. A small shift whose initial- and final-state parts nearly cancel can be off by a larger one. A member with unlike atoms of an element gives the sort that its note names. Unless the quantity names an element, that atom can be of another element from one member to the next, as the one that binds comes first. Outside metals each face has its own zero, its vacuum level, so a change of binding energy between faces includes that of their potentials, and spectra wouldn't show it as it stands. Members can differ in their site and coverage, and their own records have the known errors."], "members": [{"member": "bare Ru(0001)", "note": "2p3/2 of S in H2S, bonded to 2 H, and to 2 Ru of the surface; counted from free H2S's S bonded to 2 H", "r²SCAN": -0.92, "RPBE": -1.17, "PBEsol": -0.87}, {"member": "Ru(0001), with a quarter layer of O in hcp hollows (2×2)", "note": "2p3/2 of S in H2S, bonded to 2 H, and to Ru of the surface; counted from free H2S's S bonded to 2 H", "r²SCAN": -1.23, "RPBE": -1.42, "PBEsol": -1.2}], "agreement": {"margin": 0.1, "all methods": {"on_each_member's_sign": {"agree": 2, "disagree": 0}, "on_each_pair's_order": {"agree": 1, "disagree": 0}}, "RPBE against r²SCAN": {"on_each_member's_sign": {"agree": 2, "disagree": 0}, "on_each_pair's_order": {"agree": 1, "disagree": 0}, "mean_difference": -0.22, "mean_absolute_difference_as_percent_of_the_mean_size": 20.5, "mean_absolute_difference_in_changes_between_members_as_percent_of_their_mean_size": 19.4}, "PBEsol against r²SCAN": {"on_each_member's_sign": {"agree": 2, "disagree": 0}, "on_each_pair's_order": {"agree": 1, "disagree": 0}, "mean_difference": 0.04, "mean_absolute_difference_as_percent_of_the_mean_size": 3.7, "mean_absolute_difference_in_changes_between_members_as_percent_of_their_mean_size": 6.5}}}, {"quantity": "shift from the substrate's own line, of a surface atom that the species has changed, in eV", "methods_and_checks": ["Plane-wave PAW DFT in VASP 6.6.1, as the difference of total energies with and without a core hole, corrected on a surface for the hole's periodic images. Each functional takes the same structure, which r²SCAN+rVV10 in our DFT code relaxed, mostly from a learned potential's proposal. Each element's binding energies are tied to one measured line, so the functionals' agreement on their size shows little, and it's their changes between members that test them. The runs have a frozen core, and on our test molecules r²SCAN's 2p shifts of Al, Si, P and S were on average 6 to 7% larger than all-electron PySCF's, by up to 0.6 eV, and some metals' were off by as large a share or more. A small shift whose initial- and final-state parts nearly cancel can be off by a larger one. A member with unlike atoms of an element gives the sort that its note names. Unless the quantity names an element, that atom can be of another element from one member to the next, as the one that binds comes first. Outside metals each face has its own zero, its vacuum level, so a change of binding energy between faces includes that of their potentials, and spectra wouldn't show it as it stands. Members can differ in their site and coverage, and their own records have the known errors."], "members": [{"member": "bare Ru(0001)", "note": "3d5/2 of surface Ru bonded to 9 Ru, and to S of the species", "r²SCAN": -0.26, "RPBE": -0.25, "PBEsol": -0.24}, {"member": "Ru(0001), with a quarter layer of O in hcp hollows (2×2)", "note": "3d5/2 of surface Ru bonded to 9 Ru, and to S of the species", "r²SCAN": -0.35, "RPBE": -0.32, "PBEsol": -0.31}], "agreement": {"margin": 0.1, "all methods": {"on_each_member's_sign": {"agree": 2, "disagree": 0}, "on_each_pair's_order": {"agree": 0, "disagree": 0, "too_close_to_tell": 1}}, "RPBE against r²SCAN": {"on_each_member's_sign": {"agree": 2, "disagree": 0}, "on_each_pair's_order": {"agree": 0, "disagree": 0, "too_close_to_tell": 1}, "mean_difference": 0.02, "mean_absolute_difference_as_percent_of_the_mean_size": 6.6, "mean_absolute_difference_in_changes_between_members_as_percent_of_their_mean_size": null}, "PBEsol against r²SCAN": {"on_each_member's_sign": {"agree": 2, "disagree": 0}, "on_each_pair's_order": {"agree": 0, "disagree": 0, "too_close_to_tell": 1}, "mean_difference": 0.03, "mean_absolute_difference_as_percent_of_the_mean_size": 9.8, "mean_absolute_difference_in_changes_between_members_as_percent_of_their_mean_size": null}}}]}